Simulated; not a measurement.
{"formula": "CuNbO3", "space_group": "C2/m", "property": "point defect", "of": {"defect": "interstitial Cu"}, "method": {"name": "DD-RSH-CAM supercell at one k-point, with the atoms held where r²SCAN left them after a search in PBEsol, and corrected for its size", "program": "VASP 6.6.1, with our DFT code for the band gap and the permittivities, and pydefect 0.10.1 for the correction", "known_error": "This sort of defect wasn't checked systematically, but donors' levels deeper than 0.1 eV were 0.4 eV from measured ones on average, and anion vacancies' 0.2 eV."}, "notes": ["Charges from +3 to −1 were calculated, in a supercell of 80 atoms whose images lie 10.9 Å apart. There, at one mean-value k-point, away from Γ, VASP relaxed eleven defect structures with PBEsol, and then, with r²SCAN, the best at each charge that the defect held. A relaxation stops, often at its first step in the second functional, once it is predicted to gain under 4 meV more in the first or 8 meV in the second, and that gain is counted. One that runs out of steps may have up to 50 meV left. The size correction (after Kumagai and Oba) uses a static permittivity of 10 to 26 by axis.", "Where Cu has a partly filled d or f shell, its levels are less sure, since its structures and spins are r²SCAN's, and a hybrid too can misplace such a shell.", "Each charge's spin was chosen in PBEsol, at a k-point that splits degenerate levels, so a higher one may be the true one. Only its likeliest places were calculated, so a lower one may have been missed. Only the nearest neighbours are listed, so longer bonds may be left out.", "The remaining notes are on the crystal's structure and ground state.", "r²SCAN binds monovalent Cu in oxides too weakly against divalent Cu and the metal, by about 0.1 eV for each Cu atom in our test against measurement. So it makes Cu₂O unstable against CuO and Cu, though the real one is stable.", "r²SCAN puts Cu's and Ag's filled d levels too high, so such a compound's gap is typically 0.8 to 1.5 eV too narrow, and can close."], "caution": "Some of these results are doubtful; see the notes after them.", "structure": {"cell": {"a": 9.545, "b": 8.549, "c": 6.746, "beta": 90.47}, "sites": [["Cu", "4g", 0, 0.1536, 0], ["Cu", "4i", 0.2184, 0, 0.2057], ["Nb", "4h", 0, 0.2015, 0.5], ["Nb", "4i", 0.2519, 0, 0.7297], ["O", "4i", 0.1287, 0, 0.4435], ["O", "4i", 0.3161, 0, 0.9803], ["O", "8j", 0.0956, 0.1636, 0.761], ["O", "8j", 0.131, 0.3381, 0.3913]], "relaxed_in": "r²SCAN", "starting_structure": "a measured one from the Crystallography Open Database"}, "values": {"host_band_gap_eV": 3.12, "stable_charges": [2, 1, 0], "further_charges_may_be_stable": true, "transition_levels": [{"charges": "+2/+1", "above_valence_band_eV": 1.48, "below_conduction_band_eV": 1.64}, {"charges": "+1/0", "above_valence_band_eV": 2.3, "below_conduction_band_eV": 0.82}]}, "ground_state": {"method": "r²SCAN", "program": "our DFT code", "energy_above_hull_meV_per_atom": 32, "magnetic_order": "none"}, "notes_on_the_results": {"notes": ["VASP then ran DD-RSH-CAM on three of the defect's structures and on the perfect cell, with the atoms held. Those are the states that were stable in r²SCAN or might become so, and the hybrid hasn't tested any other charge. The valence-band top is the perfect cell's highest level, moved by r²SCAN's step from its k-point to the true top, and the gap of 3.1 eV is DD-RSH-CAM's by our DFT code. DD-RSH-CAM's share of exact exchange falls from 100% at short range to 17% at long range, which is the inverse of the crystal's electronic permittivity, and is half way between at 0.4 Å. Where a band edge is made of d levels whose shell isn't full, DD-RSH-CAM's gap can be far too wide: by 1 to 3 eV in the monoxides from MnO to NiO (Liu et al., 2020, J. Phys.: Condens. Matter 32, 015502). In our tests it is 0.7 eV too wide in TiO₂, whose shell is empty, and in LiCoO₂, whose cobalt has no moment, it is 6.5 eV where HSE06 gives 4.2. In our tests DD-RSH-CAM gives Cu₂O its measured gap, but makes those of CuCl, CuBr and CuI 0.5 to 0.8 eV too wide.", "As the Fermi level rises through the gap, the defect's charge goes from +2 to +1, then 0. (+2/+1) lies 1.48 eV above the valence-band top and 1.64 eV below the conduction-band bottom. (+1/0) lies 2.30 eV above the valence-band top and 0.82 eV below the conduction-band bottom. No negative state was found to be stable in the gap (but no starting structure put a second electron into the first one's distortion).", "Counting from the valence-band top, the study from r²SCAN's energies, in HSE06's gap of 2.2 eV, has (+1/0) at 1.82 eV. That puts (+1/0) 0.38 eV below HSE06's conduction-band bottom. That study's energy at a charge of 0 isn't plain r²SCAN's, whose self-interaction tends to spread a carrier. The trapped electron's energy is taken from its orbital, as calculated in the same structure without that carrier. Not all of that study's levels are settled.", "At a charge of +1, it has 3 O at 1.89 to 2.07 Å. At a charge of 0, with one unpaired electron and 76% of the atoms' spin on four Nb, it has 3 O at 1.89 to 2.09 Å. At a charge of +2, with one unpaired electron and 79% of the atoms' spin on one Cu, it has 3 O at 1.86 to 2.05 Å.", "At a charge of +2, DD-RSH-CAM leaves a force of 1.8 eV/Å, net of any in the perfect cell, on an atom, so that state might gain up to some tenths of an eV by relaxing. With self-interaction taken out, the study in r²SCAN traps an electron 0.38 eV from the conduction-band bottom, at a charge of 0. Methods can differ by half an eV or more on such a carrier, even on one structure.", "In the study in r²SCAN, the last hole at a charge of +2 is bound hardly more deeply, if at all, than one that traps itself in the perfect crystal, which gains perhaps 0.29 eV with its self-interaction avoided. So it may belong or pass to the host, and that charge may not be stable."]}, "run_times": {"this_property": ["Our DFT code, r²SCAN DFPT permittivity and Born charges with their ground state (20 atoms, 96 k-points, further k-points of its own for the field's response): 58 s on 16 vCPUs (AMD EPYC).", "Our DFT code, RPA@r²SCAN dielectric matrix at one q-point with its ground state (20 atoms, 2 k-points, 1,148 empty bands, 150 eV screening cutoff): 30 s on 16 vCPUs (AMD EPYC).", "Our DFT code, DD-RSH-CAM single point (20 atoms, 75 k-points): 4.1 min on 16 vCPUs (AMD EPYC).", "Our DFT code, DD-RSH-CAM's screened stand-in single point with band energies (20 atoms, 75 k-points, bands at 5 k-points): 6.2 min on 16 vCPUs (AMD EPYC).", "Our DFT code, r²SCAN single point (20 atoms, 36 k-points): 9 s on 4 vCPUs (AMD EPYC).", "Our DFT code, HSE06 single point with band energies (20 atoms, 75 k-points, bands at 5 k-points): 4.6 min on 16 vCPUs (AMD EPYC).", "Our DFT code, r²SCAN single point with band energies (20 atoms, 72 k-points, bands at 4 k-points): 12 s on 4 vCPUs (AMD EPYC).", "Our DFT code, r²SCAN DFPT Γ-point phonons, permittivity and Born charges with their ground state (20 atoms, 96 k-points, further k-points of its own for the field's response): 1.8 min on 16 vCPUs (AMD EPYC).", "pydefect, finite-size charge corrections, 20 runs: 2 to 3 s each on 4 vCPUs, summing to 51 s.", "Its runs, timed or not, include those on the perfect crystal, and the semilocal search for the defect's structures."]}}